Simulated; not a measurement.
{"formula": "CsAg2SbCl6", "space_group": "R3", "property": "relaxed structure and formation energy", "method": {"name": "r²SCAN+rVV10", "program": "dft"}, "notes": ["A learned potential took the relaxation's first steps, and DFT finished it. No distortion of lower symmetry was looked for, except any that an order of spins or orbitals brings, so the crystal may be unstable against one.", "The values with spin–orbit coupling rest on a further run, with no atom moved. All the others leave it out.", "The hull is built from a list of measured and predicted phases of these elements, in the same method. Most of those were relaxed by a learned potential and then loosely by DFT, which in a few left the potential's cell as it was.", "In our tests the cohesive energies of 22 transition metals missed by 0.4 eV per atom on average, and a compound carries its elements' errors in proportion.", "A label such as Ag1 counts that element's sites, in the structure's order.", "The formation energy is relative to bcc Cs, fcc Ag, rhombohedral Sb and Cl₂ molecules.", "Our list of phases has no other structure of this formula, so none was compared.", "r²SCAN+rVV10 puts Cu's and Ag's filled d levels too high, so such a compound's gap is typically 1 to 2 eV too narrow, and can close.", "With spin–orbit coupling a gap in r²SCAN+rVV10 is usually too narrow, so it needn't be nearer the real one than the gap without."], "structure": {"cell": {"a": 7.142, "c": 19.058}, "sites": [["Cs", "3a", 0, 0, 0], ["Ag", "3a", 0, 0, 0.2088], ["Ag", "3a", 0, 0, 0.7458], ["Sb", "3a", 0, 0, 0.5496], ["Cl", "9b", 0.0078, 0.3474, 0.4779], ["Cl", "9b", 0.1368, 0.7876, 0.3024]], "relaxed_in": "r²SCAN+rVV10", "before_relaxation": {"source": "a calculated one from the Alexandria database", "space_group": "R3", "cell": {"a": 7.316, "c": 19.582}, "sites": [["Cs", "3a", 0, 0, 0], ["Ag", "3a", 0, 0, 0.204], ["Ag", "3a", 0, 0, 0.7477], ["Sb", "3a", 0, 0, 0.5435], ["Cl", "9b", 0.004, 0.3426, 0.4718], ["Cl", "9b", 0.1302, 0.7739, 0.293]]}}, "values": {"formation_energy_eV_per_atom": -1.16, "energy_above_hull_meV_per_atom": 57, "cohesive_energy_eV_per_atom": 2.94, "band_gap_eV": 2.95, "gap_is_direct": false, "least_direct_gap_eV": 2.97, "density_g_per_cm3": 4.04, "volume_Å3_per_atom": 28.06, "magnetic_order": "none", "formation_energy_with_spin_orbit_eV_per_atom": -1.154, "band_gap_with_spin_orbit_eV": 2.77, "least_direct_gap_with_spin_orbit_eV": 2.8, "dimensions_of_bonding": 3, "is_polar": true, "nearest_neighbours_Å": {"Sb–Cl": 2.57, "Ag–Cl": 2.62, "Cs–Cl": 3.35}, "neighbours": {"Cs": "12 Cl at 3.35 to 4.27 Å and 1 Ag at 3.98 Å", "Ag1": "6 Cl (3 at 2.68 and 3 at 2.81 Å) [AgCl₆ octahedron, angles 76 to 101°]", "Ag2": "6 Cl (3 at 2.62 and 3 at 2.89 Å)", "Sb": "6 Cl (3 at 2.57 and 3 at 2.81 Å)", "Cl1": "2 Ag at 2.62 and 2.68 Å, 1 Sb at 2.81 Å and 2 Cs at 3.65 and 4.27 Å", "Cl2": "1 Sb at 2.57 Å, 2 Ag at 2.81 and 2.89 Å and 2 Cs at 3.35 and 3.89 Å"}, "shortest_distances_of_other_pairs_Å": {"Ag–Sb": 3.74}, "lowest_mixture_of_other_formulas": [{"formula": "Cs3Sb2Cl9", "space_group": "P-3m1", "share_of_atoms": 0.42, "formation_energy_eV_per_atom": -1.716, "structure_is_from": "the Materials Project"}, {"formula": "AgCl", "space_group": "Fm-3m", "share_of_atoms": 0.4, "formation_energy_eV_per_atom": -0.673, "structure_is_from": "the Materials Project"}, {"formula": "CsSb4Cl13", "space_group": "I-4", "share_of_atoms": 0.18, "formation_energy_eV_per_atom": -1.262, "structure_is_by_analogy": true}], "energy_above_that_mixture_meV_per_atom": 57}, "notes_on_the_results": {"notes": ["Through its 6 Cl, Ag1 shares edges with 3 Sb, and corners with 6 Ag (Ag–Cl–Ag 130 to 167°). Through its 6 Cl, Ag2 shares a face with 1 Sb, and corners with 6 Ag (Ag–Cl–Ag 130 to 167°) and 3 Sb. Through its 6 Cl, Sb shares a face with 1 Ag, edges with 3 Ag, and corners with 3 Ag. That count leaves out Cs.", "No moments survive from a start with parallel spins.", "The band gap is indirect, from the zone-boundary point k = (0, 0.5, 1) to Γ. The least direct gap lies at a point near k = (0, 0, 0.33). Here k is in the reciprocal axes of the conventional cell."], "on_the_method": {"known_error": "On compounds with a large volume per atom in our tests, it missed measured formation enthalpies by 0.06 eV per atom and volumes by 1.7% on average. Its competing phases and elements may have used any of our builds. Put on one zero, their energies agreed within 0.13 meV per atom in nine of ten, but about one magnetic run in fifty ended in another state."}}, "run_times": {"relaxation_and_ground_state": ["The learned potential PET-MAD, first guess at the structure, which DFT may not use (10 atoms): 13 s on 4 vCPUs (AMD EPYC).", "r²SCAN+rVV10 single point, 3 runs (10 atoms): from 7 s (25 k-points) to 17 s (162 k-points) on 4 vCPUs (Intel Xeon), summing to 39 s.", "r²SCAN+rVV10 relaxation (10 atoms, 50 k-points, 9 steps): 24 s on 16 vCPUs (Intel Xeon).", "r²SCAN+rVV10 single point with band energies, 2 runs (10 atoms, 50 k-points): 11 s (bands at 17 k-points) and 20 s (bands at 41 k-points) on 4 vCPUs (Intel Xeon).", "r²SCAN+rVV10+SOC single point with band energies, 2 runs (10 atoms, 25 k-points): 8 s (bands at 9 k-points) and 16 s (with a search for the band edges over many further k-points) on 16 vCPUs.", "Together these used 18 vCPU-minutes."]}}